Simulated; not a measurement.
{"formula": "LiSbF6", "space_group": "R-3", "property": "effective masses", "method": {"name": "r²SCAN without spin–orbit coupling or phonons, as the bare bands' conductivity masses, averaged over each edge's carriers at 300 K", "program": "The DFT code and BoltzTraP2 26.3.1", "known_error": "We have no test on bands as narrow as its holes', whose masses depend strongly on the functional, and whose real carriers often hop as small polarons, while in our tests the electrons' masses of 12 semiconductors were 8% off HSE06's."}, "notes": ["A carrier's mass is the harmonic mean over directions.", "The distance to the next band is the least at one k-point, among the states within 0.1 eV of the edge.", "Coordinates of k are in the reciprocal axes of the conventional cell.", "The remaining notes are on the crystal's structure and ground state.", "The gap of a halide in r²SCAN is typically 25 to 35% too narrow, by our tests."], "caution": "The crystal's structure or ground state is in some doubt; see the notes after the results.", "structure": {"cell": {"a": 5.09, "c": 13.609}, "sites": [["Li", "3a", 0, 0, 0], ["Sb", "3b", 0, 0, 0.5], ["F", "18f", 0.0113, 0.3856, 0.2471]], "relaxed_in": "r²SCAN", "starting_structure": "a calculated one from the Materials Project"}, "values": {"electron_mass_mₑ": 1.0, "electron_masses_by_direction_mₑ": {"in the ab plane": 1.1, "along c": 0.97}, "electron_density_of_states_mass_mₑ": 1.0, "effective_density_of_conduction_states_at_300_K_per_cm3": 2.5e+19, "conduction_bottom_at": "Γ", "distance_to_the_next_conduction_band_eV": "over 5", "hole_mass_mₑ": 18, "hole_masses_by_direction_mₑ": {"in the ab plane": 18, "along c": 20}, "hole_density_of_states_mass_mₑ": 37, "effective_density_of_valence_states_at_300_K_per_cm3": 5.6e+21, "valence_top_at": "near k = (0.12, 0.05, 0.21)", "distance_to_the_next_valence_band_eV": 0.0}, "ground_state": {"method": "r²SCAN", "program": "dft", "energy_above_hull_meV_per_atom": 0, "magnetic_order": "none"}, "notes_on_the_results": {"notes": ["Electrons, whose edge lies at Γ: 1.05 mₑ in the ab plane and 0.97 along c, with a harmonic mean of 1.03. Their density-of-states mass, with all bands and valleys, is 1.00 mₑ. At the edge's own wavevector, the next band lies 5.94 eV higher. Among the states within 0.1 eV of the edge, that vertical distance falls to about 5.55 eV.", "The valence band comes within 0.02 eV of its top at Γ too.", "The remaining notes are on the crystal's structure and ground state.", "Learned potentials relaxed some other structures of this formula and put them higher, and DFT didn't calculate them, so one may still be lower."]}, "run_times": {"this_property": ["r²SCAN single point with band energies, 3 runs (8 atoms, 98 k-points): from 4 s (bands at 1 k-point) to 7 s (bands at 90 k-points) on 4 vCPUs (AMD EPYC), summing to 17 s.", "r²SCAN single point with band energies, 3 runs (8 atoms, 98 k-points): from 5 s (bands at 298 k-points) to 6 s (bands at 320 k-points) on 16 vCPUs (AMD EPYC), summing to 17 s.", "BoltzTraP2, band interpolation and Boltzmann transport (8 atoms, 7 bands, 408 irreducible k-points): 8 s on 4 vCPUs (AMD EPYC).", "Together these used 6.2 vCPU-minutes."]}}